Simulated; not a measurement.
{"formula": "ErPt4In", "space_group": "F-43m", "property": "orbital make-up of the electronic states", "method": {"name": "r²SCAN, with Löwdin's projections of the states", "program": "our DFT code", "known_error": "In our tests on 61 crystals, our DFT code and VASP agreed within 0.05 eV on a centre and 1 point on a share nine times in ten, but another choice of orbitals often changes a share by 10 to 60% of itself, and typically moves a centre by 0.1 eV, or by 0.3 for an early metal's d and 0.7 for a metal's p."}, "notes": ["Our DFT code projects the states on free atoms' orbitals, made orthogonal by Löwdin's method, and our own script averages over energy, so counts and shares are approximate.", "A shell's centre is the mean energy of the middle 80% of its filled states, over all its element's atoms, and its marks are the means around their 10% and 90% points. Its count includes its share of the bonds, so a formally empty shell has one too.", "Energies are from the Fermi level, and states are counted down to −12 eV, or −17 for Er 5d, In 5s and In 5p. A shell may have gaps between its marks, so its centre is a mean and needn't be a level. Weight in a distant band can pull a mark far out, and the centre too.", "Densities of states are of both spins, and are converged to about 5%, except beside narrow peaks and in dips. Those at the Fermi level are averaged over about 0.1 eV, so beside a steep edge they take in its tail.", "The rest of the states lies in shells that aren't named, such as most elements' outer s, or in no orbital, as between the atoms. Most metals' empty p shells aren't projected on, so their neighbours' counts and shares take in part of that weight.", "The d shell of Er is wide enough to take in part of the neighbours' states, so its weight in the filled states and at the Fermi level can be too high.", "These states are calculated without spin–orbit coupling, which would split In 5p and Pt 5d.", "The remaining notes are on the crystal's structure and ground state.", "Er is calculated as trivalent, with its 4f electrons held in the core, so their moment and levels are left out. Its PAW file is pslibrary's, regenerated with an added f projector that was set by agreement with VASP.", "The ground state's values with spin–orbit coupling are our DFT code's without it, plus the changes that VASP finds in r²SCAN, since our DFT code can't add it with our PAW files that hold 4f electrons in the core."], "values": {"filled_shells": {"Er 5d": {"electrons_per_atom": 2.1, "centre_eV": -3.51, "lower_mark_eV": -6.7, "upper_mark_eV": -1.0}, "Pt 5d": {"electrons_per_atom": 8.9, "centre_eV": -3.56, "lower_mark_eV": -5.9, "upper_mark_eV": -1.3}, "In 5s": {"electrons_per_atom": 1.3, "centre_eV": -5.65, "lower_mark_eV": -8.4, "upper_mark_eV": -0.9}, "In 5p": {"electrons_per_atom": 1.9, "centre_eV": -4.3, "lower_mark_eV": -6.9, "upper_mark_eV": -0.9}}, "states_at_the_fermi_level_per_eV_per_atom": 0.59, "mean_states_per_eV_per_atom_in_ranges_from_the_fermi_level": {"−1.5 to 0 eV": 0.69, "−0.3 to 0 eV": 0.5, "0 to 0.3 eV": 0.52, "0 to 1.5 eV": 0.43}, "shares_at_the_fermi_level_percent": {"Pt 5d": 53, "In 5p": 18, "Er 5d": 9, "In 5s": 2, "the rest": 19}, "states_at_the_fermi_level_per_eV_per_atom_of_its_element": {"Er 5d": 0.31, "Pt 5d": 0.46, "In 5s": 0.06, "In 5p": 0.62}}, "structure": {"cell": {"a": 7.562}, "sites": [["Er", "4a", 0, 0, 0], ["Pt", "16e", 0.6247, 0.6247, 0.6247], ["In", "4c", 0.25, 0.25, 0.25]], "relaxed_in": "r²SCAN", "starting_structure": "a calculated one from the Materials Project"}, "ground_state": {"method": "r²SCAN", "program": "our DFT code", "energy_above_hull_meV_per_atom": 102, "magnetic_order_without_4f_moments": "none"}, "notes_on_the_results": {"notes": ["Within 1.5 eV of the Fermi level the density of states, per eV and atom and averaged over about 0.1 eV, is highest (1.20) at −1.45 eV. Within 1.5 eV of the Fermi level it is lowest (0.15) at +0.70 eV."]}, "run_times": {"this_property": ["Our DFT code, r²SCAN single point with density of states (6 atoms, 8×8×8 k-mesh, 15×15×15 k-mesh for the density of states): 17 s on 4 vCPUs (AMD EPYC)."]}}